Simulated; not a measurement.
{"material": "amorphous Al₇₉Y₂₁ oxide", "nominal_atomic_percent": {"Al": 31.6, "O": 60.0, "Y": 8.4}, "how_its_cells_were_made": "The learned potential PET-MAD-S 1.6 cooled 6 melts of about 100 atoms (starting temperature 3400 to 4100 K) at 74 to 90 K/ps, with its pressure corrected to DFT's, to 45% of their starting temperature, and then to 300 K in a few ps. VASP, in r²SCAN+rVV10 without spin, then relaxed each glass's atoms and volume at 0 K. Springs kept the hot anions from pairing. So fast a quench leaves more disorder than a real glass has, and the composition may really crystallise or unmix.", "cell": "Number 1 of 6. One cell's values scatter about the glass's.", "atoms_in_the_cell": {"Al": 32, "O": 60, "Y": 8}, "structure": {"method": "A learned potential's quench, last relaxed in r²SCAN+rVV10 by our DFT code.", "cubic_cell_side_angstrom": 10.696, "positions_angstrom": {"Al": [[6.88, 1.2, 0.92], [6.68, 6.31, 2.85], [7.39, 0.36, 7.4], [9.02, 3.23, 7.59], [10.07, 6.5, 6.56], [5.53, 8.81, 1.5], [10.54, 10.42, 4.06], [1.26, 1.94, 7.36], [4.07, 0.2, 0.06], [5.55, 2.18, 9.34], [8.36, 8.88, 2.36], [8.07, 4.87, 5.17], [6.49, 4.39, 0.37], [8.94, 8.53, 8.35], [6.14, 3.35, 3.22], [1.16, 4.45, 1.71], [0.01, 9.89, 0.82], [3.75, 9.51, 7.84], [2.35, 9.92, 2.14], [1.05, 7.11, 0.49], [6.51, 9.3, 9.46], [4.13, 7.86, 3.8], [1.91, 6.68, 8.26], [4.64, 5.08, 7.62], [8.56, 7.14, 0.3], [6.08, 6.54, 9.75], [5.36, 10.37, 5.51], [2.47, 0.41, 5.2], [3.64, 4.7, 4.69], [10.39, 5.08, 9.52], [1.71, 0.61, 9.58], [0.94, 9.18, 7.0]], "O": [[9.26, 8.88, 0.85], [7.46, 3.36, 4.38], [9.83, 1.28, 4.4], [5.79, 1.24, 4.9], [7.99, 7.17, 2.05], [2.08, 6.42, 9.99], [0.23, 5.84, 7.99], [5.45, 9.04, 8.01], [10.61, 2.99, 6.93], [5.06, 5.18, 10.41], [9.05, 9.5, 3.82], [0.7, 4.18, 10.67], [5.17, 8.76, 4.85], [1.91, 4.57, 4.34], [0.58, 7.59, 5.94], [3.59, 6.45, 4.59], [3.75, 10.47, 6.3], [10.13, 6.54, 10.52], [2.86, 0.49, 3.51], [2.78, 3.89, 1.44], [5.01, 3.52, 8.36], [0.06, 0.53, 10.37], [1.21, 0.19, 7.79], [5.91, 1.15, 7.97], [6.85, 9.75, 2.23], [5.98, 1.87, 2.28], [7.77, 7.85, 9.52], [1.03, 10.04, 5.34], [7.04, 6.18, 4.57], [3.31, 10.4, 9.27], [5.3, 7.37, 2.54], [4.34, 2.01, 10.61], [5.65, 8.1, 10.59], [8.18, 1.82, 6.99], [1.94, 2.3, 8.95], [9.31, 3.69, 9.27], [4.49, 3.6, 3.64], [6.86, 2.71, 10.52], [2.0, 2.01, 5.75], [7.52, 5.7, 10.55], [8.0, 10.03, 8.63], [8.6, 7.44, 6.95], [0.03, 3.31, 2.4], [8.48, 1.2, 1.59], [0.54, 10.33, 2.46], [6.56, 4.68, 2.14], [9.79, 5.32, 5.18], [2.49, 8.28, 7.61], [2.6, 8.47, 3.24], [10.61, 8.66, 8.33], [6.01, 0.06, 10.49], [2.4, 0.64, 0.75], [1.01, 6.18, 2.01], [1.39, 8.8, 0.7], [4.83, 4.56, 5.98], [2.97, 5.34, 7.89], [4.14, 9.84, 1.5], [7.06, 10.01, 6.03], [7.86, 4.37, 6.83], [5.75, 6.37, 8.01]], "Y": [[6.12, 2.82, 6.4], [3.61, 2.1, 2.2], [1.42, 6.75, 4.1], [6.51, 7.67, 6.34], [0.25, 3.18, 4.69], [2.99, 4.1, 9.95], [7.79, 0.81, 3.85], [9.95, 2.41, 0.47]]}}, "density": {"method": "The volume that VASP's r²SCAN+rVV10 gave after the learned potential's quench.", "known_error": "It was 4% from the measured density (root mean square) in 45 oxide glasses and dense films.", "g_per_cm3": 3.44}, "thermal_conductivity": {"method": "Calculated by the harmonic theory of Allen and Feldman, in r²SCAN+rVV10 without spin, by our plane-wave PAW DFT code. That relaxed the cell's atoms again at its volume, to 0.003 eV/Å, and found its force constants by perturbation theory, at 500 eV and Γ. They were interpolated to 4×4×4 wavevectors, with the long-ranged forces of the Born charges. A mode's diffusivity sums its couplings to the others by the heat flux, and we gave that sum's delta function a Gaussian's standard deviation of 1.4 meV, which is four spacings of the lower half of the modes. The modes have Bose–Einstein statistics, and the structure is frozen at every temperature. Anharmonicity, the long free paths of sound waves, any electrons' heat and a film's interfaces are left out.", "known_error": "It usually reads low, and it failed its check on films. For about 55 bulk oxide glasses at room temperature, it gave a median 0.8 of the measured value, and 0.65 to 1.1 for eight in ten. About a quarter of those were measured as diffusivities, which we multiplied by our own heat capacities. For 19 oxide and nitride films the median was 0.8 too, but that range was 0.5 to 1.6, and it predicted the changes between one laboratory's films no better than assuming none. In–Zn and In–Ga–Zn oxides read 0.45 to 0.75, and no oxide of Hf or Zr could be checked. Other temperatures are nearly unchecked, and the cold values can be much lower still, as Si₃N₄'s was at 100 K.", "at_300_k_w_per_m_k": 1.11, "along_x_y_and_z_at_300_k_w_per_m_k": [1.05, 1.17, 1.12], "by_temperature_w_per_m_k": {"100 K": 0.471, "150 K": 0.707, "200 K": 0.885, "250 K": 1.02, "300 K": 1.11, "400 K": 1.24, "500 K": 1.31, "600 K": 1.35}}, "dielectric_response": {"method": "Perturbation theory in r²SCAN+rVV10 by our DFT code, on a shifted 2×2×2 mesh, with the ions' part from the harmonic modes at Γ. One soft mode can dominate that part in a cell.", "known_error": "These weren't themselves checked against measurements. In 356 oxide cells both constants were a median 2% above those of a method in VASP, whose static constant erred by about 25% against measured oxides. That one was 1.6 to 1.8 times too high for five of nine films with much La or Zr, and only 0.4 to 0.6 of the four highest measured constants, those of Nb₂O₅, SrTa₂O₆, LaLuO₃ and a bismuth borate.", "electronic_dielectric_constant": 2.92, "static_dielectric_constant": 9.66, "mean_born_charges_e": {"Al": 2.67, "O": -1.9, "Y": 3.56}}, "run_times": ["r²SCAN+rVV10 relaxation, perturbation theory with a field and Allen–Feldman sums in our DFT code (100 atoms): 517 s on 16 vCPUs (AMD EPYC)."]}